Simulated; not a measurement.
{"formula": "NiWO4", "space_group": "P2/c", "property": "orbital make-up of the electronic states", "method": {"name": "r²SCAN+U (U = 2.4 eV on Ni and 3 eV on W), with Löwdin's projections of the states", "program": "our DFT code", "known_error": "In our tests on eleven compounds of Cr to Ni, VASP's U, which acts on other orbitals than our DFT code's, gave the d states 1 to 9 points more of the valence edge, in one made the lowest empty state another band's, and moved the d states' centre up by up to 0.4 eV and the anion's p down by up to 0.6 in the five where those were compared, while another choice of orbitals often changes a share by 10 to 60% of itself."}, "notes": ["Our DFT code projects the states on free atoms' orbitals, made orthogonal by Löwdin's method, and our own script averages over energy, so counts and shares are approximate.", "A shell's centre is the mean energy of the middle 80% of its filled states, over all its element's atoms, and its marks are the means around their 10% and 90% points. Its count includes its share of the bonds, so a formally empty shell has one too.", "What a shell has below the lowest energy that is counted, as in the 2s bands of N, O and F, is left out, so its count can be short.", "Energies are from the valence-band top, and states are counted down to −12 eV. A shell may have gaps between its marks, so its centre is a mean and needn't be a level. Weight in a distant band can pull a mark far out, and the centre too.", "The U lowers the filled states of the shell that it acts on and raises the empty ones, so these figures depend on its size.", "The shares of the highest filled and the lowest empty state are means over any states that are degenerate with them. Those within 0.3 eV can differ, since a flatter band nearby can outweigh that state.", "The rest of the states lies in shells that aren't named, such as most elements' outer s, or in no orbital, as between the atoms. Most metals' empty p shells aren't projected on, so their neighbours' counts and shares take in part of that weight.", "These states are calculated without spin–orbit coupling, which would split W 5d.", "The remaining notes are on the crystal's structure and ground state.", "In our tests on oxides of divalent Mn or Ni, the gap in r²SCAN with a U was mostly too narrow, by up to 1.8 eV.", "r²SCAN+U can choose the wrong magnetic order, or give one to a crystal that really has none."], "structure": {"cell": {"a": 4.611, "b": 5.674, "c": 4.918, "beta": 89.97}, "sites": [["Ni", "2e", 0, 0.1581, 0.25], ["W", "2f", 0.5, 0.6799, 0.25], ["O", "4g", 0.2421, 0.1227, 0.5967], ["O", "4g", 0.2809, 0.392, 0.068]], "relaxed_in": "r²SCAN+U (U = 2.4 eV on Ni and 3 eV on W)", "starting_structure": "a measured one from the Crystallography Open Database"}, "values": {"filled_shells": {"Ni 3d": {"electrons_per_atom": 8.2, "centre_eV": -2.34, "lower_mark_eV": -5.1, "upper_mark_eV": -0.7}, "W 5d": {"electrons_per_atom": 3.0, "centre_eV": -4.37, "lower_mark_eV": -6.0, "upper_mark_eV": -1.7}, "O 2p": {"electrons_per_atom": 4.9, "centre_eV": -2.9, "lower_mark_eV": -5.7, "upper_mark_eV": -0.6}}, "shares_within_0.3_eV_of_the_valence_band_top_percent": {"O 2p": 75, "Ni 3d": 22, "W 5d": 1, "the rest": 2}, "shares_within_0.3_eV_of_the_conduction_band_bottom_percent": {"W 5d": 54, "Ni 3d": 28, "O 2p": 14, "the rest": 4}, "shares_of_the_highest_filled_state_percent": {"O 2p": 79, "Ni 3d": 18, "W 5d": 1, "the rest": 2}, "shares_of_the_lowest_empty_state_percent": {"W 5d": 52, "Ni 3d": 35, "O 2p": 11, "the rest": 2}}, "ground_state": {"method": "r²SCAN+U", "program": "our DFT code", "energy_above_hull_meV_per_atom": 0, "magnetic_order": "antiferromagnetic"}, "run_times": {"this_property": ["Our DFT code, r²SCAN+U single point with density of states (24 atoms, 75 k-points, 660-point k-mesh for the density of states, spin-polarised): 32 s on 16 vCPUs (AMD EPYC)."]}}